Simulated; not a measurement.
{"formula": "HgP2", "space_group": "Pna2_1", "property": "point defect", "of": {"defect": "C on P's site", "site": ["P", "4a", 0.0082, 0.7289, 0.1547]}, "method": {"name": "HSE06 supercell at one k-point, with the atoms held where r²SCAN left them after a search in PBEsol, and corrected for its size", "program": "VASP 6.6.1, with our DFT code for the band gap and the permittivities, and pydefect 0.10.1 for the correction", "known_error": "Only two deep acceptors' levels were checked, which were 0.06 and 0.13 eV deeper than measured."}, "notes": ["Charges from +1 to −1 were calculated, in a supercell of 48 atoms whose images lie 10.9 Å apart. There, at one mean-value k-point, away from Γ, VASP relaxed nine defect structures with PBEsol, and then, with r²SCAN, the best at each charge that the defect held. A relaxation stops, often at its first step in the second functional, once it is predicted to gain under 4 meV more in the first or 8 meV in the second, and that gain is counted. One that runs out of steps may have up to 50 meV left. The size correction (after Kumagai and Oba) uses a static permittivity of 14.2 to 16.3 by axis. Of two sites it is on the one that is lowest at a charge of −1, by 0.01 eV in PBEsol. Its other charges were started only there, and on another site its levels may differ.", "Only the nearest neighbours are listed, so longer bonds may be left out.", "The remaining notes are on the crystal's structure and ground state.", "The gap in r²SCAN is typically 20 to 30% too narrow, by our tests."], "structure": {"cell": {"a": 9.863, "b": 5.447, "c": 5.154}, "sites": [["Hg", "4a", 0.1582, 0.1092, 0], ["P", "4a", 0.0082, 0.7289, 0.1547], ["P", "4a", 0.1195, 0.437, 0.3492]], "relaxed_in": "r²SCAN", "starting_structure": "a calculated one from the Open Quantum Materials Database"}, "values": {"host_band_gap_eV": 1.92, "stable_charges": [1, -1], "transition_levels": [{"charges": "+1/-1", "above_valence_band_eV": 0.29, "below_conduction_band_eV": 1.63}]}, "ground_state": {"method": "r²SCAN", "program": "our DFT code", "energy_above_hull_meV_per_atom": 0, "magnetic_order": "none"}, "notes_on_the_results": {"notes": ["VASP then ran HSE06 on three of the defect's structures and on the perfect cell, with the atoms held. Those are the states that were stable in r²SCAN or might become so, and the hybrid hasn't tested any other charge. The valence-band top is the perfect cell's highest level, moved by r²SCAN's step from its k-point to the true top, and the gap of 1.9 eV is HSE06's by our DFT code. These values leave out spin–orbit coupling, which widens the ground state's gap by 0.02 eV.", "As the Fermi level rises through the gap, the defect's charge goes from +1 to −1. (+1/−1) lies 0.29 eV above the valence-band top and 1.63 eV below the conduction-band bottom. It takes more than one electron at once (negative U), and there the charge 0 lies 0.26 eV higher by a hydrogen-like estimate.", "Counting from the valence-band top, the study from r²SCAN's energies, in the same gap, has (+1/−1) at 0.23 eV.", "At a charge of −1, it has 2 P at 1.82 Å and 1 Hg at 2.33 Å, where P had 2 P at 2.18 to 2.21 Å and 1 Hg at 2.58 Å. At a charge of +1, it has 3 P at 1.83 to 1.91 Å and 1 Hg at 2.35 Å, where P had 2 P at 2.18 to 2.21 Å and 1 Hg at 2.58 Å, and lies 1.0 Å off the site, and one P atom has moved 1.0 Å towards the defect's site."]}, "run_times": {"this_property": ["Our DFT code, r²SCAN single point (12 atoms, 36 k-points): 10 s on 4 vCPUs (AMD EPYC).", "Our DFT code, HSE06 single point with band energies (12 atoms, 64 k-points, bands at 4 k-points): 1.9 min on 16 vCPUs (AMD EPYC).", "Our DFT code, r²SCAN single point with band energies (12 atoms, 64 k-points, bands at 4 k-points): 13 s on 4 vCPUs (AMD EPYC).", "Our DFT code, r²SCAN DFPT Γ-point phonons, permittivity and Born charges with their ground state (12 atoms, 72 k-points, 196-point k-mesh for the density and further k-points of its own for the field's response): 87 s on 16 vCPUs (AMD EPYC).", "pydefect, finite-size charge corrections, 10 runs: 2 to 4 s each on 4 vCPUs (AMD EPYC), summing to 27 s.", "Its runs, timed or not, include those on the perfect crystal, and the semilocal search for the defect's structures."]}}